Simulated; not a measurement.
{"material": "amorphous Sb₂₁In₇Se₇₂", "family": "infrared chalcogenide glasses", "design": {"base": "Se", "second": "Sb", "second_percent": 21, "third": "In", "third_percent": 7, "fourth": null, "fourth_percent": 0}, "nominal_atomic_percent": {"In": 7.0, "Sb": 21.0, "Se": 72.0}, "method": "One cell of this glass. A learned potential (a NEP) made a melt of about 100 atoms at 1400 K. The DFT code then cooled it on r²SCAN+rVV10's own forces, from 1200 to 300 K at 14 K/ps under 0.3 GPa, at Γ, with large-core PAW datasets, a cutoff of 300 eV, a smearing of 0.15 eV, steps of 10 fs and a loose convergence of the electrons. It then relaxed the atoms and the volume at 0 K, with its usual datasets. One cell's values scatter about the glass's. The load was chosen to bring six trial glasses near their measured densities when a learned potential cooled them. So fast a quench leaves more disorder than a real glass has, and the composition may really crystallise or unmix. The DFT code calculated the cells in r²SCAN+rVV10 at Γ, without spin. A cell counts as relaxed if no force is over 0.15 eV/Å. A learned potential proposes how the ions follow a strain or a field, and directions in which it slides are pinned. That can leave one cell's modulus a fifth too high. The moduli are Voigt's averages, an upper bound. Neighbours are counted within 0.4 Å of the sum of their covalent radii but not across four-membered rings, and their means are over the atoms. The mean bond length averages each kind of bond's median. The formation energy is from the elements' crystals, in the same build and at the same cutoff but on their own k-meshes, with no correction. The electrons' responses are plain r²SCAN's. ε∞ and the Born charges are by perturbation theory, on a shifted 2×2×2 mesh. The spectrum is the DFT code's, of independent electrons on a 2×2×2 mesh, with the empty bands raised by HSE06's shift. Tauc's line is fitted where α is 100,000 to 400,000 per cm. The index is at 1550 nm, from that spectrum alone. The index leaves out the defects' absorption, below the Tauc gap or under 0.25 eV in r²SCAN. From that cut up to the foot of the range of Tauc's fit, or to 0.2 eV above the cut if that is higher, ε₂ is capped by a curve of Tauc's form, (1 − cut/E)², which is scaled to meet the spectrum there, so that ε₂ falls to zero with no step. That shape is a choice. The cut, and the share of ε₂ that the cap keeps, are the whole glass's. A nearly gapless cell's index can be a fifth from the others'. In plain r²SCAN this cell's gap is 1.11 eV at Γ, but 0.98 eV on the spectrum's mesh, so a gap at Γ overstates its band gap.", "check_against_measurements": "None of these values has been checked against measurements.", "atoms_in_the_cell": {"In": 7, "Sb": 21, "Se": 72}, "density_g_per_cm3": 4.924, "youngs_modulus_gpa": null, "mean_coordination": 2.54, "mean_bond_length_angstrom": 2.568, "formation_energy_ev_per_atom": -0.168, "static_dielectric_constant": 17.067, "refractive_index": 2.911, "tauc_gap_ev": 1.522, "bulk_modulus_gpa": null, "shear_modulus_gpa": null, "electronic_dielectric_constant": 8.685, "hse06_gap_between_levels_at_gamma_ev": 1.59, "failures": [], "structure_relaxed_by_dft": {"cubic_cell_side_angstrom": 14.503, "positions_angstrom": {"In": [[13.978, 11.841, 12.479], [3.295, 11.501, 4.176], [2.0, 13.374, 7.834], [0.735, 9.781, 1.523], [5.606, 3.542, 13.305], [5.51, 13.612, 7.177], [6.718, 13.207, 2.085]], "Sb": [[8.697, 1.216, 6.662], [11.087, 3.969, 5.926], [6.103, 13.721, 13.165], [6.973, 7.718, 5.843], [11.496, 12.891, 9.858], [13.244, 5.575, 10.843], [12.82, 0.367, 6.503], [13.932, 6.212, 5.927], [12.525, 0.084, 2.899], [9.589, 6.209, 1.681], [0.98, 4.702, 0.847], [12.464, 6.967, 13.976], [2.666, 12.422, 0.004], [7.639, 2.253, 10.388], [6.584, 9.384, 2.731], [10.278, 3.125, 13.657], [3.755, 2.463, 6.541], [7.7, 2.687, 2.328], [9.898, 11.225, 12.922], [14.005, 10.372, 5.948], [0.081, 1.151, 12.315]], "Se": [[2.508, 5.558, 7.689], [9.312, 8.84, 0.568], [4.194, 12.138, 12.483], [10.136, 2.79, 11.068], [0.651, 8.059, 3.493], [10.944, 1.278, 8.054], [3.419, 10.485, 1.694], [8.748, 10.529, 7.853], [3.738, 1.846, 12.577], [0.809, 13.536, 11.016], [7.463, 11.887, 14.473], [11.488, 13.32, 4.904], [11.06, 9.593, 1.984], [8.672, 0.208, 3.043], [3.582, 9.733, 10.231], [0.909, 2.715, 10.354], [6.582, 4.473, 11.12], [7.061, 5.857, 2.471], [1.973, 6.574, 9.659], [10.37, 14.213, 1.436], [5.468, 8.755, 13.711], [1.694, 8.898, 9.127], [4.916, 8.201, 4.338], [1.188, 13.129, 4.079], [9.353, 6.244, 10.33], [6.073, 11.73, 4.078], [11.657, 6.138, 4.666], [3.808, 11.66, 6.828], [13.5, 8.27, 7.47], [5.354, 9.188, 8.788], [9.137, 5.474, 13.733], [1.37, 10.292, 13.387], [5.63, 6.917, 9.466], [7.896, 3.284, 8.016], [2.334, 3.679, 11.948], [4.4, 5.364, 0.187], [10.276, 8.616, 7.622], [7.439, 5.346, 4.741], [12.772, 9.696, 0.334], [1.419, 1.22, 1.066], [12.794, 4.273, 13.089], [14.462, 11.763, 8.128], [12.095, 10.66, 11.13], [12.89, 13.582, 14.144], [7.602, 2.05, 14.276], [14.471, 7.328, 12.353], [14.351, 12.101, 2.402], [14.017, 2.582, 1.378], [5.403, 0.88, 5.307], [8.146, 10.022, 11.409], [4.023, 7.062, 13.079], [4.084, 14.262, 9.372], [11.302, 7.362, 10.885], [1.84, 9.341, 5.218], [3.82, 3.342, 2.848], [4.355, 2.067, 9.054], [12.992, 4.432, 7.63], [7.411, 8.07, 12.476], [8.635, 8.888, 4.204], [12.837, 2.273, 4.662], [10.077, 3.521, 2.514], [13.623, 6.262, 1.746], [4.837, 14.475, 0.841], [2.575, 1.301, 3.095], [9.358, 6.516, 7.92], [10.763, 11.653, 7.584], [12.023, 0.48, 12.401], [9.238, 13.061, 11.143], [7.879, 13.777, 8.116], [2.16, 4.978, 3.183], [1.603, 1.058, 6.516], [5.005, 5.717, 7.606]]}}, "notes_on_the_results": {"why_null": "Values of youngs_modulus_gpa, bulk_modulus_gpa and shear_modulus_gpa that aren't known to be sound are left out."}, "run_times": ["melt and quench on a learned NEP in LAMMPS, and an anneal on PET-MAD-S 1.6, of which only 4 hot melts are used here, 6 runs (100 atoms): 1,085 to 1,540 s each on 4 vCPUs (AMD EPYC).", "r²SCAN+rVV10 dynamics in the DFT code, for one of a quench's four stages, 16 runs (100 atoms): 188 to 283 s each on one H100.", "r²SCAN+rVV10 relaxation, 4 runs (100 atoms): 471 to 572 s each on 8 vCPUs (Intel Xeon).", "r²SCAN optical spectrum and HSE06 levels in the DFT code, 4 runs (100 atoms): 132 to 189 s each on 16 vCPUs (AMD EPYC).", "r²SCAN+rVV10 elastic constants in the DFT code, with the ions' moves proposed by the learned potential PET-MAD-S 1.6, 4 runs (100 atoms): 160 to 429 s each on 16 vCPUs (AMD EPYC).", "r²SCAN response to a field in the DFT code, 4 runs (100 atoms): 21 to 32 s each on one H100.", "r²SCAN+rVV10 force constants in the DFT code, along moves proposed by the learned potential PET-MAD-S 1.6, 4 runs (100 atoms): 120 to 309 s each on 16 vCPUs (AMD EPYC, Intel Xeon)."]}